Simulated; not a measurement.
{"formula": "Li2NbF6", "space_group": "P-31m", "property": "band gap and magnetic moments under pressure", "method": {"name": "r²SCAN, from cells of slightly less and more volume with the shape and atoms relaxed, at 0 K", "program": "dft", "known_error": "In our tests of r²SCAN on nine mostly stiff crystals without moments, the gap's dE/d ln V was on average 1.0 eV from the measured one and its dE/dP 7 meV per GPa, though a soft crystal's error per GPa can be many times that, and those tests say nothing of a magnet's slopes."}, "notes": ["The remaining notes are on the crystal's structure and ground state.", "r²SCAN can choose the wrong magnetic order, or give one to a crystal that really has none."], "caution": "Some of these results are doubtful; see the notes after them.", "values": {"gap_slope_with_pressure_meV_per_GPa": -10.2, "gap_slope_with_log_volume_eV": 0.67, "least_direct_gap_slope_with_log_volume_eV": 0.45, "log_moment_slope_with_log_volume": 0.03, "hydrostatic_bulk_modulus_GPa": 65.5}, "structure": {"cell": {"a": 4.914, "c": 4.628}, "sites": [["Li", "2c", "1/3", "2/3", 0], ["Nb", "1b", 0, 0, 0.5], ["F", "6k", 0.3251, 0, 0.2429]], "relaxed_in": "r²SCAN", "starting_structure": "a measured one from the Crystallography Open Database"}, "ground_state": {"method": "r²SCAN", "program": "dft", "energy_above_hull_meV_per_atom": 2, "band_gap_eV": 0.74, "magnetic_order": "antiferromagnetic", "kind_of_order_is_decided_in_this_method": false}, "notes_on_the_results": {"notes": ["With 2% less and more volume (steps of 0.02 in ln V), and the shape and atoms relaxed, in the same magnetic order, the pressure changes by +1.39 and −1.24 GPa, which is a bulk modulus of 65.5 GPa. Each 1% of volume changes a by 0.39% and c by 0.23%.", "The r²SCAN gap changes by −13 meV when squeezed and by +13 meV when stretched, so dE/d ln V is 0.67 eV and dE/dP is −10.2 meV per GPa.", "The least direct gap changes by −9 meV when squeezed and by +9 meV when stretched, so its dE/d ln V is 0.45 eV and its dE/dP is −6.9 meV per GPa.", "The integral of the spin density's size, which is 0.12 μB per atom, changes by −0.06% when squeezed and by +0.06% when stretched, so d ln m/d ln V is 0.03.", "A slope of under 1 eV in the volume is within the method's error, so even its sign is unsure.", "The remaining notes are on the crystal's structure and ground state.", "The magnetic order is undecided, since the lowest states are too close to rank with confidence.", "In its magnetic order, a distortion strains the crystal by up to 1.5% and shifts atoms by up to 0.02 Å, which is averaged out in the structure that is given.", "Without a U, the gap in r²SCAN of a compound with moments on an open d shell can be several times too narrow."]}, "run_times": {"this_property": ["r²SCAN relaxation in a fixed cell, 7 runs (36 atoms, 120 k-points, spin-polarised): from 19 s (1 step) to 57 s (6 steps) on 16 vCPUs (AMD EPYC), summing to 4.7 min.", "r²SCAN single point with band energies, 3 runs (36 atoms, 120 k-points, bands at 37 k-points, spin-polarised): 26 to 30 s each on 16 vCPUs (AMD EPYC), summing to 85 s.", "Together these used 98 vCPU-minutes."]}}